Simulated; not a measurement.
{"formula": "AgMoO2(PO4)", "space_group": "P2_1/c", "property": "point defect", "of": {"defect": "Sr on Ag's site", "site": ["Ag", "4e", 0.0829, 0.213, 0.1255]}, "method": {"name": "HSE06 supercell at one k-point, with the atoms held where r²SCAN left them after a search in PBEsol, and corrected for its size", "program": "VASP 6.6.1, with our DFT code for the band gap and the permittivities, and pydefect 0.10.1 for the correction"}, "notes": ["Charges from +1 to −1 were calculated, in a supercell of 144 atoms whose images lie 12.7 Å apart. There, at one mean-value k-point, away from Γ, VASP relaxed eleven defect structures with PBEsol, and then, with r²SCAN, the best at each charge that the defect held. A relaxation stops, often at its first step in the second functional, once it is predicted to gain under 4 meV more in the first or 8 meV in the second, and that gain is counted. One that runs out of steps may have up to 50 meV left. The size correction (after Kumagai and Oba) uses a static permittivity of 12.9 to 18.3 by axis. Of two sites it is on the one that is lowest at a charge of +1, by 0.29 eV in PBEsol. Its other charges were started only there, and on another site its levels may differ.", "Only the nearest neighbours are listed, so longer bonds may be left out.", "In such a compound of Mo, HSE06's gap may be too wide as well as too narrow, and the levels' depths err with it.", "The remaining notes are on the crystal's structure and ground state.", "r²SCAN puts Cu's and Ag's filled d levels too high, so such a compound's gap is typically 0.8 to 1.5 eV too narrow, and can close."], "caution": "Some of these results are doubtful; see the notes after them.", "values": {"host_band_gap_eV": 3.35, "stable_charges": [1, 0], "further_charges_may_be_stable": true, "transition_levels": [{"charges": "+1/0", "above_valence_band_eV": 2.63, "below_conduction_band_eV": 0.73}]}, "structure": {"cell": {"a": 6.346, "b": 11.924, "c": 13.408, "beta": 115.66}, "sites": [["Ag", "4e", 0.0829, 0.213, 0.1255], ["Ag", "4e", 0.3725, 0.7019, 0.8587], ["Mo", "4e", 0.1438, 0.1014, 0.8851], ["Mo", "4e", 0.3759, 0.6019, 0.1311], ["P", "4e", 0.1897, 0.1129, 0.4356], ["P", "4e", 0.3663, 0.5414, 0.6233], ["O", "4e", 0.0373, 0.1644, 0.7556], ["O", "4e", 0.0626, 0.5683, 0.1208], ["O", "4e", 0.1072, 0.9613, 0.8581], ["O", "4e", 0.1492, 0.6164, 0.5959], ["O", "4e", 0.1957, 0.2374, 0.4656], ["O", "4e", 0.2741, 0.6752, 0.0078], ["O", "4e", 0.2918, 0.0704, 0.0624], ["O", "4e", 0.2955, 0.096, 0.3526], ["O", "4e", 0.3342, 0.0509, 0.5429], ["O", "4e", 0.444, 0.7037, 0.2316], ["O", "4e", 0.4765, 0.1083, 0.9174], ["O", "4e", 0.4961, 0.5248, 0.7476]], "relaxed_in": "r²SCAN", "starting_structure": "a calculated one from the Materials Project"}, "ground_state": {"method": "r²SCAN", "program": "our DFT code", "energy_above_hull_meV_per_atom": 0, "magnetic_order": "none"}, "notes_on_the_results": {"notes": ["VASP then ran HSE06 on three of the defect's structures and on the perfect cell, with the atoms held. Those are the states that were stable in r²SCAN or might become so, and the hybrid hasn't tested any other charge. The valence-band top is the perfect cell's highest level, moved by r²SCAN's step from its k-point to the true top, and the gap of 3.4 eV is HSE06's by our DFT code.", "As the Fermi level rises through the gap, the defect's charge goes from +1 to 0. (+1/0) lies 2.63 eV above the valence-band top and 0.73 eV below the conduction-band bottom. No negative state was found to be stable in the gap (but no starting structure put a second electron into the first one's distortion).", "Counting from the valence-band top, the study from r²SCAN's energies, in the same gap, has (+1/0) at 2.43 eV. That study's energy at a charge of 0 isn't plain r²SCAN's, whose self-interaction tends to spread a carrier. The trapped electron's energy is taken from its orbital, as calculated in the same structure without that carrier.", "At a charge of +1, it has 8 O at 2.50 to 2.98 Å, where Ag had 8 O at 2.39 to 3.08 Å. At a charge of 0, with one unpaired electron and 87% of the atoms' spin on one Mo, it has 8 O at 2.51 to 3.00 Å, where Ag had 7 O at 2.39 to 2.92 Å.", "At a charge of 0, HSE06 leaves a force of 1.1 eV/Å, net of any in the perfect cell, on an atom, so that state might gain up to some tenths of an eV by relaxing. With self-interaction taken out, the study in r²SCAN traps an electron 0.93 eV from the conduction-band bottom, at a charge of 0. Methods can differ by half an eV or more on such a carrier, even on one structure.", "At a charge of −1 the extra electrons spread widely from each of the search's usual starting structures that settled in PBEsol, whose conduction band lies too low. A DX centre isn't ruled out."], "on_the_method": {"known_error": "Twenty donors' levels were 0.13 eV from measured ones on average, but the eight deeper than 0.1 eV were 0.3 off and the worst 1.2."}}, "run_times": {"this_property": ["Our DFT code, r²SCAN single point (72 atoms, 12 k-points): 20 s on 16 vCPUs (Intel Xeon).", "Our DFT code, HSE06 single point with band energies (72 atoms, 6 k-points, bands at 1 k-point): 4.4 min on 32 vCPUs (Intel Xeon).", "Our DFT code, r²SCAN single point with band energies (72 atoms, 24 k-points, bands at 4 k-points): 16 s on 16 vCPUs (AMD EPYC).", "Our DFT code, r²SCAN DFPT Γ-point phonons, permittivity and Born charges with their ground state (72 atoms, 20 k-points, further k-points of its own for the field's response): 19 min on 16 vCPUs (Intel Xeon).", "pydefect, finite-size charge corrections, 19 runs: 2 to 3 s each on 4 vCPUs, summing to 43 s.", "Its runs, timed or not, include those on the perfect crystal, and the semilocal search for the defect's structures."]}}